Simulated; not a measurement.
{"formula": "K2CrO4", "space_group": "Pnma", "property": "the optical frequencies, with the atoms that move in each", "method": {"name": "lattice dynamics at Γ, starting from the crystal as relaxed in r²SCAN", "program": "our DFT code", "run_in": "r²SCAN", "as_run": ["Our DFT code calculated the vibrations at Γ by perturbation theory in r²SCAN, for the relaxed crystal."], "in_general": "The harmonic frequencies at the zone centre of the primitive cell are calculated in the ground state's own method and magnetic order, for a metal or an insulator. They leave out the longitudinal shift, anharmonicity and the rest of the zone, so they can't show that a crystal is stable. Against 15 or more crystals' measurements, r²SCAN's and HSE06's highest frequency was typically 2 or 3% off, more if soft. Our DFT code gives the force constants, or VASP the forces on displaced atoms, from which our own scripts take them. The scripts impose the crystal's symmetry and the acoustic sum rule, and find the modes."}, "notes": ["Our DFT code calculated the vibrations at Γ by perturbation theory in r²SCAN, for the relaxed crystal."], "values": {"lowest_optical_vibration_at_Γ_in_cm⁻¹": 24, "highest_vibration_at_Γ_without_the_longitudinal_shift_in_cm⁻¹": 976}, "structure": {"cell": {"a": 7.632, "b": 5.857, "c": 10.349}, "sites": [["K", "4c", 0.0125, 0.25, 0.1978], ["K", "4c", 0.3363, 0.25, 0.9157], ["Cr", "4c", 0.2713, 0.25, 0.5782], ["O", "4c", 0.1996, 0.25, 0.4282], ["O", "4c", 0.4856, 0.25, 0.581], ["O", "8d", 0.1962, 0.0214, 0.6513]], "relaxed_in": "r²SCAN", "starting_structure": "a measured one from the Crystallography Open Database"}, "notes_on_the_results": {"notes": ["Optical vibrations at Γ in cm⁻¹, each with the element that has the largest share of its kinetic energy: 24 (56% O), 35 (57% O), 46 (78% O), 54 (56% O), 57 (91% O), 60 (39% K), 63 (70% O), 69 (60% O), 70 (60% K), 79 (58% O), 85 (80% K), 87 (39% O), 88 (36% O), 91 (78% O), 94 (82% K), 95 (75% K), 97 (60% K), 98 (45% O), 109 (61% K), 109 (79% O), 112 (68% K), 112 (72% K), 112 (39% O), 114 (91% O), 115 (50% O), 119 (67% K), 121 (54% O), 122 (69% O), 122 (76% K), 124 (68% O), 133 (56% K), 137 (92% K), 140 (62% K), 142 (51% K), 145 (68% K), 145 (56% K), 145 (60% K), 147 (75% K), 158 (73% K), 160 (78% K), 164 (85% K), 166 (67% K), 173 (61% K), 180 (83% K), 180 (90% K), 351 (100% O), 353 (99% O), 357 (99% O), 357 (100% O), 358 (100% O), 362 (100% O), 363 (99% O), 368 (100% O), 396 (76% O), 399 (76% O), 401 (77% O), 401 (75% O), 402 (78% O), 403 (78% O), 404 (77% O), 409 (78% O), 414 (78% O), 416 (80% O), 418 (81% O), 419 (78% O), 906 (75% O), 910 (91% O), 912 (97% O), 913 (96% O), 917 (91% O), 921 (66% O), 921 (66% O), 921 (66% O), 923 (66% O), 925 (75% O), 928 (70% O), 931 (69% O), 947 (66% O), 950 (68% O), 963 (67% O), 976 (69% O). In a polar crystal these are the transverse frequencies.", "Each element's frequency in cm⁻¹, if one of its atoms moved in every primitive cell, all in step, with the other atoms held, as a root mean square over sites and directions: K 127, Cr 577 and O 522. The root mean square of all the frequencies at Γ, with the three acoustic ones as zero, is 456 cm⁻¹."]}, "run_times": {"this_calculation": ["Our DFT code, r²SCAN DFPT Γ-point phonons with their ground state (28 atoms, 24 k-points): 11 min on 16 vCPUs (AMD EPYC)."]}}